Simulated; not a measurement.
{"formula": "BaZrGe3O9", "space_group": "P-6c2", "property": "refractive index and optical absorption", "method": {"name": "r²SCAN by independent particles, moved to HSE06's gap, without excitons, local fields, phonons or spin–orbit coupling", "program": "dft", "known_error": "In our tests on 54 crystals with direct gaps over 1.2 eV, it missed the refractive index measured below the gap by 3% on average, while Abbe numbers were about a quarter too high, and absorption near the edge was often only half the measured."}, "notes": ["The remaining notes are on the crystal's structure and ground state.", "The gap in r²SCAN is typically 20 to 30% too narrow, by our tests."], "structure": {"cell": {"a": 6.947, "c": 10.492}, "sites": [["Ba", "2a", 0, 0, 0], ["Zr", "2c", "1/3", "2/3", 0], ["Ge", "6k", 0.4386, 0.0428, 0.25], ["O", "6k", 0.4021, 0.2772, 0.25], ["O", "12l", 0.0979, 0.4059, 0.1118]], "relaxed_in": "r²SCAN", "starting_structure": "a calculated one from the Open Quantum Materials Database"}, "values": {"refractive_index_at_long_wavelengths": 1.72, "electronic_permittivity": 2.97, "refractive_index_at_589_nm": 1.75, "refractive_index_at_589_nm_by_polarisation": {"across c": 1.74, "along c": 1.76}, "birefringence_at_long_wavelengths": 0.012, "birefringence_at_589_nm": 0.014, "abbe_number": 48, "onset_of_direct_absorption_at_1_per_μm_eV": 6.21, "onset_above_band_gap_eV": 0.6, "onset_of_direct_absorption_at_10_per_μm_eV": 6.59, "direct_absorption_at_589_nm_per_μm": 0, "efficiency_of_an_ideal_solar_cell_0.5_μm_thick_by_direct_absorption_percent": 0.0}, "ground_state": {"method": "r²SCAN", "program": "dft", "energy_above_hull_meV_per_atom": 12, "magnetic_order": "none"}, "notes_on_the_results": {"notes": ["Every transition is moved up by 1.16 eV, which makes the least direct gap 5.72 eV, as in HSE06. The band gap in HSE06 is 5.61 eV, and without phonons nothing is absorbed between the two.", "The transition across r²SCAN's least direct gap, at Γ, is forbidden or nearly so: its Kane energy 2|p|²/m is under 0.01 eV. The first transition at that point whose mean Kane energy is 1 eV or more lies 0.53 eV higher.", "Direct absorption that is under 1 per μm, but can still matter in a thick piece, begins at the least direct gap of 5.72 eV.", "Some polarisation reaches 1 per μm at 5.94 eV, and at 6.24 eV all of them do, a spread of 0.30 eV. By axis, it is first reached at 6.24 eV across c and 5.94 eV along c.", "Up to 13 eV, the mean ε₂, smoothed, has peaks of 3.9 at 7.9 eV, 2.8 at 10.7 eV and 3.7 at 12.0 eV.", "The onsets share the error of HSE06's gap. In our tests on crystals other than halides to which it gave 4 to 6 eV, HSE06 missed 14 measured band gaps by 0.4 eV on average, nearly always too narrow, and 28 edges of absorption by as much, either way."]}, "run_times": {"this_property": ["HSE06 single point with band energies (28 atoms, 18 k-points, bands at 2 k-points): 52 s on 16 vCPUs (AMD EPYC).", "r²SCAN single point with independent-particle optics, 2 runs (28 atoms, 48 k-points): 47 s (1 k-point for the optics, 76 empty bands) and 17 min (111 empty bands) on 4 vCPUs (AMD EPYC).", "Together these used 87 vCPU-minutes."]}}